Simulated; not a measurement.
{"formula": "AuBO3", "space_group": "P2_1/c", "property": "band gap under pressure", "method": {"name": "r²SCAN+rVV10, from cells of slightly less and more volume with the shape and atoms relaxed, at 0 K", "program": "dft", "known_error": "In our tests of r²SCAN on nine mostly stiff crystals without moments, the gap's dE/d ln V was on average 1.0 eV from the measured one and its dE/dP 7 meV per GPa, though a soft crystal's error per GPa can be many times that."}, "notes": ["Its molecules, chains or layers are only weakly bound to one another, so the modulus, and any slope per GPa, is rough.", "The slopes leave out spin–orbit coupling, which can change them.", "The remaining notes are on the crystal's structure and ground state.", "In our tests on compounds of Rh, Ir, Pd, Pt or Au with oxygen or a halogen, the gap in r²SCAN+rVV10 was typically 30 to 50% narrower than HSE06's, which may itself be too wide."], "caution": "Some of these results are doubtful; see the notes after them.", "structure": {"cell": {"a": 7.875, "b": 4.627, "c": 6.95, "beta": 113.85}, "sites": [["Au", "4e", 0.2476, 0.2491, 0.4046], ["B", "4e", 0.2458, 0.7268, 0.1534], ["O", "4e", 0.134, 0.5941, 0.2318], ["O", "4e", 0.2396, 0.0339, 0.1502], ["O", "4e", 0.3599, 0.5978, 0.0774]], "relaxed_in": "r²SCAN+rVV10", "starting_structure": "a calculated one from the Open Quantum Materials Database"}, "values": {"gap_slope_with_pressure_meV_per_GPa": 9.2, "gap_slope_with_log_volume_eV": -0.45, "least_direct_gap_slope_with_log_volume_eV": -0.66, "hydrostatic_bulk_modulus_GPa": 48.6}, "ground_state": {"method": "r²SCAN+rVV10", "program": "dft", "energy_above_hull_meV_per_atom": 87, "band_gap_eV": 1.48, "band_gap_with_spin_orbit_eV": 1.49, "magnetic_order": "none"}, "notes_on_the_results": {"notes": ["With 2% less and more volume (steps of 0.02 in ln V), and the shape and atoms relaxed, the pressure changes by +1.08 and −0.87 GPa, which is a bulk modulus of 48.6 GPa. Each 1% of volume changes a by 0.64%, b by 0.05% and c by 0.07%, and the angles too.", "The r²SCAN+rVV10 gap changes by +8 meV when squeezed and by −10 meV when stretched, so dE/d ln V is −0.45 eV and dE/dP is 9.2 meV per GPa.", "The least direct gap changes by +13 meV when squeezed and by −14 meV when stretched, so its dE/d ln V is −0.66 eV and its dE/dP is 13.5 meV per GPa.", "A slope of under 1 eV in the volume is within the method's error, so even its sign is unsure."]}, "run_times": {"this_property": ["r²SCAN+rVV10 relaxation in a fixed cell, 9 runs (20 atoms, 168 k-points): from 10 s (4 steps) to 50 s (6 steps) on 16 vCPUs, summing to 3.6 min.", "r²SCAN+rVV10 single point with band energies, 3 runs (20 atoms, bands at 60 k-points): from 5 s (48 k-points) to 8 s (40 k-points) on 16 vCPUs, summing to 20 s.", "Together these used 63 vCPU-minutes."]}}